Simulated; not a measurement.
{"formula": "Ba4Mn3O10", "space_group": "Cmce", "property": "barrier to an ion's migration", "of": {"ion": "Ba", "charge": 2, "mechanism": "vacancy", "path": "the easiest"}, "method": {"name": "r²SCAN+U (U = 1.7 eV on Mn) in a supercell, on paths from nudged elastic bands in the learned potential PET-OMat", "program": "The DFT code, with UPET 0.3.1 and ASE 3.30 for the paths", "known_error": ""}, "notes": ["The barrier is the least energy, above the lowest form of one isolated vacancy, at which the hops that were found join into an endless path. The energy to make the vacancy, its binding to other defects, and zero-point motion are left out.", "The supercell has 102 atoms and repeats every 10.8 Å, with the crystal's lattice held. The vacancy is made by removing Ba²⁺, against a uniform background charge, so no polaron goes with it.", "The potential's own figures and the size corrections come from structures that the learned potential PET-OMat relaxed and DFT didn't. The potential was trained on PBE, and has no notion of charge.", "Each energy has its own size correction, for the strain between the defect and its periodic copies, which the potential finds in a cell of 306 atoms. By a sum over point charges, the charge's interaction with its copies makes the barrier too high by about 0.4 eV divided by the static permittivity, which wasn't calculated.", "An element's sites are numbered in the order in which the structure lists them.", "The search follows a limited number of forms and hops, and can miss a lower path.", "Fixed settings of the search for hops, unless a run says otherwise: BFGS relaxes the defect's forms to 0.015 eV/Å or for 150 steps, whichever comes first. Each hop is first relaxed halfway along, in up to 5 of the roomiest ways past the atoms in between. Only hops that may bear on a barrier, and a few more, get a band, by one of those ways. Another way gets one only if its middle lies below that band's top, so a lower way can be missed. A band starts with 5 to 9 images between its ends, and has springs of 1 eV/Å² and the improved tangent. FIRE moves it to 0.3 eV/Å or for 25 steps, and then, with its top image climbing and looser limits for the others, to 0.04 eV/Å or for 80 steps. A band that passes a resting place is split there. A top image that hasn't settled is then moved on its own, by BFGS. A hop is given up if its ends relax to other places, if over 0.12 eV/Å is left on its top image, or if an atom jumps over 2.2 Å between images. In a larger cell BFGS relaxes each form and saddle to 0.01 eV/Å or for 110 steps, with a saddle kept from moving along its unstable mode, or along its band if none is found. It counts as lost there if its fastest atom's distance to one of its 4 nearest neighbours changes by over 0.3 Å. Any band still running 120 minutes into the search is stopped, and so is any relaxation at 180 minutes.", "Fixed settings of the denser bands in PET-OMat: up to 12 hops that still have no saddle, and may decide the easiest path or the barrier that was asked for, get such bands from two starts, and keep the lower. Those have 7 to 35 images between their ends, whatever number the run has set, and springs of 5 eV/Å². FIRE moves them whole for up to 250 steps, and only then do their top images climb, by BFGS. They are given up 220 minutes into the search, and in this potential the search's other two limits on time are 180 minutes longer than usual.", "Fixed settings of DFT's correction of a hop: it takes up to 10 quasi-Newton steps, which start from the potential's force constants and move no atom over 0.2 Å. They end once the next is predicted to change the energy by under 0.02 eV, or 0.06 after the last that is allowed, and that change is added. A saddle whose first forces reach 0.15 eV/Å (rms) is also tested by a step off it, if any step is left.", "The remaining notes are on the crystal's structure and ground state.", "In our tests on oxides, the gap in r²SCAN with a U missed measured ones by 0.5 eV on average, and was about as often too wide as too narrow.", "r²SCAN+U can choose the wrong magnetic order, or give one to a crystal that really has none."], "caution": "Some of these results are doubtful; see the notes after them.", "values": {"barrier_eV": 1.99, "path_crosses_the_crystal": "along a", "hops_calculated_in_DFT": [{"between": "Ba1 and Ba1", "length_Å": 3.98, "direction": "in the ac plane", "saddle_above_the_lowest_form_eV": 1.99}, {"between": "Ba1 and Ba2", "length_Å": 3.94, "saddle_above_the_lowest_form_eV": 2.07}], "neighbours_of_the_moving_ion": {"at_the_limiting_saddle": "5 O at 2.38 to 2.73 Å and 4 Mn at 3.44 to 3.80 Å", "nearest_other_atom_there": "Ba at 3.33 Å", "nearest_O_there_had_they_not_moved": "2.10 to 2.75 Å", "nearest_O_when_it_is_on_its_lattice_site": "10 at 2.63 to 2.92 Å"}, "size_correction_in_the_barrier_eV": 0.1, "by_the_learned_potential_alone": {"barrier_eV": 2.11, "energies_along_the_limiting_hop_without_size_correction_eV": [0.0, 0.38, 1.24, 1.86, 2.02, 1.89, 1.3, 0.43, 0.01], "limiting_hop_bows_by_Å": 0.7}}, "structure": {"cell": {"a": 5.692, "b": 13.131, "c": 12.782}, "sites": [["Ba", "8f", 0, 0.0385, 0.3587], ["Ba", "8f", 0, 0.2442, 0.111], ["Mn", "4a", 0, 0, 0], ["Mn", "8f", 0, 0.1239, 0.8472], ["O", "8e", 0.25, 0.383, 0.25], ["O", "8f", 0, 0.0331, 0.1447], ["O", "8f", 0, 0.2384, 0.3535], ["O", "16g", 0.2193, 0.1027, 0.9619]], "relaxed_in": "r²SCAN+U (U = 1.7 eV on Mn)", "starting_structure": "a calculated one from the Materials Project"}, "ground_state": {"method": "r²SCAN+U", "program": "dft", "energy_above_hull_meV_per_atom": 0, "magnetic_order": "antiferromagnetic"}, "notes_on_the_results": {"notes": ["As the potential relaxes it, without DFT, the vacancy is lowest at Ba1. It is 0.19 eV higher at Ba2.", "The supercell's net moment is 0.0 μB with the vacancy at rest, and 0.0 at the saddle. Each was started from one pattern of spins, and other states of the spins or orbitals, which weren't searched, could shift the barrier.", "On the potential's vacancy and saddle, r²SCAN+U found forces of 0.14 eV/Å (rms). Relaxing them in r²SCAN+U moved atoms by up to 0.10 Å. That took 1 step for the vacancy and 1 step for the saddle.", "Of 12 candidate hops, the potential has a finished band for 6. The search dropped 4 of the 12 beforehand, for lying over about 5 eV halfway or for sliding to another resting place. With no correction for the cell's size, it has the limiting hop's top at 2.02 eV. The lowest hops that this calculation left to the potential are one from Ba1 to Ba2, of 4.16 Å in the bc plane, with its top at 2.42 eV; one from Ba1 to Ba1, of 3.75 Å in the bc plane, at 2.57 eV; one from Ba2 to Ba2, of 4.02 Å, at 2.60 eV. Those with no finished band include one from Ba1 to Ba2, of 3.88 Å in the bc plane, whose roughly relaxed middle lies at 3.57 eV.", "By the potential alone, on structures that it relaxed and with its size corrections, joining hops into one network in the ac plane takes 0.46 eV more than its own easiest path.", "Joining hops into one network in all three directions takes 2.53 eV, by a calculation that rests partly on structures which only the potential relaxed.", "To the potential this lattice is squeezed, with a mean pressure of 4.7 GPa, which can shift its own values. PET-OMat learned the oxides and fluorides of Mn with a Hubbard U. PET-OMat takes no spins as input, and learned mostly from parallel ones.", "In the supercell the potential has 2.02 eV for the saddle that limits its own easiest path, and on the same structures, with no atom moved, a second potential, MACE-MPA-0, has 2.03 eV.", "The remaining notes are on the crystal's structure and ground state.", "In rougher runs, whose k-points may differ, another magnetic order lies only 2.0 meV per Mn above the one that is given, and has a gap in r²SCAN+U that is about 0.3 eV narrower."]}, "run_times": {"this_property": ["The learned potential PET-OMat, relaxations and nudged elastic bands for a vacancy's hops, then single points of the smaller cell in MACE-MPA-0 (101 atoms, at least 6 paths, minima and saddles relaxed again with 305 atoms): 6.3 min on 16 vCPUs (AMD EPYC).", "The learned potential PET-OMat, finite-difference Hessian to precondition DFT's steps, 3 runs (101 atoms): 60 s to 1.7 min each on 4 vCPUs (AMD EPYC), summing to 4.4 min.", "r²SCAN+U single point, 8 runs (101 atoms, 1 k-point, spin-polarised, charged cell): 24 to 30 s each on 16 vCPUs (AMD EPYC), summing to 3.6 min.", "Together these used 2.9 vCPU-hours."]}}